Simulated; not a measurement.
{"film": "amorphous InGaZnO₄ of low density (4.75 g/cm³)", "defect": "two H in an oxygen vacancy", "method": "Plane-wave PAW DFT in VASP 6.6.1, with the potentials In_d, Ga_d_GW, Zn, O and H, at 450 eV, in a periodic amorphous cell of about 72 metal atoms, made self-consistent at the one k-point (¼, ¼, ¼). Each run begins with a rough one in PBEsol, which in a charged cell gives a BRMIX warning, as it starts from neutral atoms. Every run is a single point at a structure that r²SCAN relaxed in our DFT code, in a cell that a learned potential had quenched. A defect's structure is a minimum from a search about one site. It needn't be the lowest there, nor its charge the stable one. The cell has one defect for about 100 O, and a uniform background cancels any charge. Its O are matched to the perfect film's by the least movement, which also names any vacant site, and a distance from the defect is from the nearest of that site and its H. r²SCAN and LAK are meta-GGAs, and HSE06 is a screened hybrid. A shift is a core electron's binding energy, as XPS sees it, less its element's mean in the perfect cell. An initial-state shift has no hole, and is that of the depth of r²SCAN's 1s level, for the metals too. A shift with the hole comes from the cost in total energy of taking an electron from one atom's O 1s, In 3d, Ga 2p or Zn 2p shell and out of the cell, while the valence electrons relax, without spin, and the atoms and the other core electrons are held. That cost less the 1s level's depth is set against its mean over eight O, or two atoms of that metal, drawn at random from the perfect cell, and the difference is added to the initial-state shift. A defect's cell is aligned with the perfect one on the levels of the half of the atoms that lie furthest from the defect. The atoms described are any hydroxyl's O, the nearest metal to any H on metal and, where electrons are trapped, the nearby metal or pair of metals whose spheres gain most s electrons in r²SCAN. Beside an H, those must also match the metals that hold the electrons in our DFT code. If that leaves no O or no metal, the most changed one is added, which is that within 4 Å whose 1s level the defect moves most, up or down. In, Ga and Zn count as bonded to O within 2.65, 2.35 and 2.5 Å, and to H within 2.45, 2.2 and 2.25, and H to O within 1.3.", "film's_making": "The film is modelled by 8 cubic, periodic and stoichiometric cells of 168 atoms, with no surface and no hydrogen of their own. A learned potential cooled each from a melt, at 10 K/ps from 1,900 to 700 K, in a swollen box that it then released, which left it less dense, with wider voids. r²SCAN relaxed the cells to zero pressure, though a cube keeps a shear stress of about 1 GPa, and aged them: it put a vacancy (neutral, and +2) or a proton at each O, or a hydride beside each metal atom, relaxed, undid that and relaxed again, and kept any form that was over 0.04 eV lower with no O–O or metal–metal bond. A wider search can still find lower ones. A sputtered or ALD film isn't made so, and its structure may differ.", "known_errors": "An initial-state shift can have the wrong sign beside a defect: in our first 450 or so defects, r²SCAN's hole added 0.4 to 1.0 eV at a hydroxyl, and took 0.3 to 1.0 eV from a metal with trapped electrons, 0.2 ± 0.1 from a hydride's metal and 0.1 ± 0.2 from an O beside a vacancy. Beside a charged defect that was alone, with no free carriers, the shifts would be roughly 0.2 eV higher for each positive charge and lower for each negative one, which can be 100% of them, and that isn't added. The few drawn atoms leave the zero of the shifts with a hole unsure by about 0.04 eV, or 8% of a shift of 0.5 eV. In five defects' cells, a cutoff of 600 eV or four k-points moved r²SCAN's shifts by at most 0.01 eV, or 2% of their mean size. Between gases, such shifts were within about 5% of those of PySCF with all electrons, though each metal had only two or three gases. No larger cell was tried, and no second code has repeated a film.", "lab_check": "Against hydroxyls' measured O 1s shifts in eight crystalline hydroxides and oxyhydroxides, r²SCAN's were 14% (0.16 eV) off on average, mostly too small, which passes our bar of 25%. LAK's and HSE06's were 12% off. In amorphous InGaZnO₄, ZnGa₂O₄ and ZnAl₂O₄, seven separations of O 1s from a metal's line, less the same in that metal's own oxide, were 92% (0.23 eV) off in r²SCAN, which misses that bar, though the sources themselves scatter by 0.1 to 0.3 eV. The shifts of metal–metal bonds in GaSe and InSe had the right sign and were 33% too small, but are too few for a test. No shift at a vacancy or a hydride was checked.", "series": "XPS shifts: pairs of H in oxygen vacancies in amorphous InGaZnO₄ of low density (4.75 g/cm³)", "cell": {"name": "cell 3, site 119", "atoms_with_no_defect": "In24 Ga24 Zn24 O96", "side_Å": 13.65, "film's_density_g/cm³": 4.75}, "charge": "0", "hydrogen_is": "two H on metals", "metals_about_the_vacant_site_in_the_perfect_film": "InZn3", "atoms_within_4_Å_of_the_defect_or_described_below,_by_their_numbers_in_this_cell,_xyz_in_Å": "the vacant site: 0.09 0.15 -0.17; H 167: 0.00 0.00 0.00; H 168: -1.61 0.17 -1.82; Zn 54: -1.03 -0.53 -3.27; Zn 55: -1.13 1.18 0.81; Zn 69: -0.16 1.32 -1.84; In 8: 0.64 -1.71 -0.45; O 90: 1.71 1.48 -1.47; In 11: -3.26 1.98 -1.24; O 76: -0.26 1.19 -3.81; O 85: -1.24 2.59 -0.82; O 163: -0.03 1.26 2.34; O 118: 0.97 -1.86 1.79; O 75: -3.00 0.82 0.47; O 144: -1.54 -2.36 0.32; O 129: 0.79 -1.18 -2.66; Zn 59: 2.69 1.50 0.14; O 149: -4.46 0.64 -2.43; O 83: -2.33 -1.53 -4.12; Zn 70: 1.35 -0.10 2.69; O 78: 2.74 -1.51 -0.77; O 119: -3.11 2.64 -3.41; Zn 63: -0.96 -2.33 2.14; Ga 26: -1.33 2.46 -4.40; In 17: 2.67 -0.23 -2.48; O 138: 3.00 0.66 1.75; O 112: -3.09 -3.32 -1.62; Ga 46: -3.39 -2.82 -3.35; O 115: 0.19 -3.56 -1.54; In 15: -3.68 -2.39 0.36; Ga 43: -5.41 -0.91 -2.24", "about_this_form": ["A wider search in r²SCAN has since found a lower form at this site and charge."], "atoms": [{"line": "O 1s of atom 76", "is": "the most changed O within 4 Å", "neighbours_(and_how_many_O_each_metal_has)": "Ga at 1.76 Å (4 O), Zn at 1.96 Å (3 O), Zn at 1.97 Å (3 O)", "from_the_defect_Å": 2.61, "in_the_perfect_film": "Ga at 1.77 Å (4 O), Zn at 1.90 Å (4 O), Zn at 1.90 Å (4 O)", "moved_from_there_Å": 0.34, "initial-state_shift_in_r²SCAN_eV": -0.61, "of_which_the_change_from_the_perfect_film_eV": -0.48, "shift_with_the_hole_eV": {"r²SCAN": -0.56, "LAK": -0.58, "HSE06": -0.59}}, {"line": "Zn 2p of atom 55", "is": "the nearest metal to an H on metal", "neighbours": "O at 1.89, 1.94 and 2.16 Å; H at 1.82 Å; nearest metal Zn at 2.83 Å", "from_the_defect_Å": 1.82, "in_the_perfect_film": "O at 1.91, 1.93, 1.95 and 2.32 Å; nearest metal Zn at 2.95 Å", "moved_from_there_Å": 0.14, "initial-state_shift_in_r²SCAN_eV": 0.77, "of_which_the_change_from_the_perfect_film_eV": 0.55, "shift_with_the_hole_eV": {"r²SCAN": 0.41, "LAK": 0.44, "HSE06": 0.43}}, {"line": "Zn 2p of atom 54", "is": "the nearest metal to an H on metal", "neighbours": "O at 1.85, 1.96 and 2.03 Å; H at 1.71 Å; nearest metal Zn at 2.50 Å", "from_the_defect_Å": 1.71, "in_the_perfect_film": "O at 1.89, 1.90, 1.97 and 2.19 Å; nearest metal Zn at 2.71 Å", "moved_from_there_Å": 0.88, "initial-state_shift_in_r²SCAN_eV": -0.07, "of_which_the_change_from_the_perfect_film_eV": 0.07, "shift_with_the_hole_eV": {"r²SCAN": -0.5, "LAK": -0.54, "HSE06": -0.54}}], "other_atoms_within_4_Å": {"columns": "the atom (and its neighbours), its distance from the defect in Å, its initial-state shift in r²SCAN, and the change in that from the perfect film, in eV", "rows": ["Zn 69 (3 O and 1 H, was 4 O) 1.86 0.16 0.56", "In 8 (5 O and 1 H, was 6 O) 1.88 0.38 0.10", "O 90 (In2Zn2) 2.46 0.02 0.23", "In 11 (5 O) 2.52 0.16 0.00", "O 85 (In2Zn2) 2.64 0.15 0.18", "O 163 (GaZn2) 2.66 -0.10 0.12", "O 118 (In2Zn2) 2.76 0.14 0.03", "O 75 (InGaZn) 2.76 0.02 -0.09", "O 144 (In2GaZn) 2.84 0.18 -0.16", "O 129 (In2Zn2) 2.88 -0.18 -0.02", "Zn 59 (3 O, was 4 O) 2.95 0.97 0.34", "O 149 (InGa2) 2.95 0.28 -0.06", "O 83 (GaZn2) 2.95 -0.60 0.05", "Zn 70 (4 O) 3.01 -0.07 -0.05", "O 78 (In2Ga, was In2GaZn) 3.18 -0.16 -0.29", "O 119 (InGa2Zn) 3.30 0.60 0.01", "Zn 63 (4 O) 3.30 -0.31 -0.12", "Ga 26 (4 O) 3.46 -0.01 -0.08", "In 17 (5 O) 3.48 0.15 -0.02", "O 138 (Zn4) 3.52 0.11 0.09", "O 112 (InGa2) 3.79 0.05 -0.11", "Ga 46 (4 O) 3.80 -0.45 -0.08", "O 115 (InGaZn) 3.89 0.09 -0.38", "In 15 (5 O) 3.95 0.15 -0.11", "Ga 43 (4 O) 3.96 -0.06 -0.02"]}, "initial-state_shifts_in_r²SCAN_of_the_cell's_95_O": {"mean_change_from_the_perfect_film_of_the_15_within_4_Å_eV": -0.06, "greatest_eV": {"here": 0.85, "at_the_same_sites_in_the_perfect_film": 0.85}, "number_over_+0.8_eV": {"here": 1, "at_the_same_sites_in_the_perfect_film": 1}}, "mean_seconds_for_one_hole_on_16_vCPUs,_with_the_last_two_starting_from_r²SCAN's_orbitals": {"the start in PBEsol": 276, "r²SCAN": 442, "LAK": 575, "HSE06": 2422}, "run_times": ["r²SCAN ground state, with core levels and field gradients, in VASP, 2 runs (168 to 169 atoms): 806 to 928 s each on 16 vCPUs (Intel Xeon).", "single points with a core hole in r²SCAN, then LAK, then HSE06, in VASP, 3 runs (169 atoms): 3,400 to 3,951 s each on 16 vCPUs (AMD EPYC, Intel Xeon).", "LAK ground state, with core levels and field gradients, in VASP (169 atoms): 1,441 s on 16 vCPUs (Intel Xeon).", "HSE06 ground state, with core levels and field gradients, in VASP (169 atoms): 2,922 s on 16 vCPUs (Intel Xeon)."]}